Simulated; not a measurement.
{"formula": "Mg2Au", "space_group": "Pnma", "property": "surface energy and work function", "of": {"face": "(1 0 0)", "termination": "Mg, with Mg at 1.28 Å beneath it as cut"}, "method": {"name": "r²SCAN on a slab", "program": "dft", "known_error": "In our r²SCAN tests, work functions were 0.2 eV too low on average and up to 0.7 (37 faces of 16 crystals), and five elements' mean surface energies within 21% of measurement; compounds' are untested."}, "notes": ["The surface stress is rough: in our test on one face of a metal, it went from 0.8 to 1.9 N/m with the mesh and the thickness.", "The cut isn't flat, but goes round some atoms.", "The cut breaks 26.8 Mg–Au (2.75 to 3.42 Å) and 26.8 Mg–Mg (3.07 to 3.22 Å) bonds per nm², for the two new faces together.", "The slab is bare and stoichiometric. A learned potential (PET-OMat) chose its cut and starting positions, from which r²SCAN relaxed it. A reconstruction may have been missed, and no other thickness was tried.", "The values leave out spin–orbit coupling."], "values": {"surface_energy_J_per_m2": 0.98, "work_function_eV": 3.42, "tensile_surface_stress_averaged_over_directions_N_per_m": 0.9, "outer_atoms_move_out_from_slab_middle_A": {"Mg": -0.19}}, "structure": {"cell": {"a": 6.098, "b": 4.448, "c": 8.4}, "sites": [["Mg", "4c", 0.0387, 0.25, 0.2], ["Mg", "4c", 0.1712, 0.25, 0.562], ["Au", "4c", 0.227, 0.25, 0.8841]], "relaxed_in": "r²SCAN", "starting_structure": "a measured one from the Crystallography Open Database", "slab": {"atoms": 24, "thickness_A": 12.2, "surface_cell": {"a": 4.45, "b": 8.4, "gamma": 90.0}}}, "ground_state": {"method": "r²SCAN", "program": "dft", "energy_above_hull_meV_per_atom": 0, "magnetic_order": "none"}, "notes_on_the_results": {"notes": ["Another cut of this face gives 0.94 J/m²."]}, "run_times": {"this_property": ["The learned potential PET-OMat, first guess at the structure, which DFT may not use (12 atoms): 13 s on 4 vCPUs (AMD EPYC).", "The learned potential PET-OMat, screening and relaxations of candidate slabs, 3 runs (at most 112 atoms): from 56 s (1 face) to 4.5 min (14 faces) on 16 vCPUs (AMD EPYC), summing to 6.4 min.", "r²SCAN relaxation in a fixed cell, 4 runs (cell with vacuum): from 22 s (24 atoms, 54 k-points, 3 steps) to 1.9 min (60 atoms, 20 k-points, 4 steps) on 16 vCPUs (AMD EPYC), summing to 3.2 min.", "r²SCAN single point, 7 runs: from 18 s (12 atoms, 936 k-points) to 1.7 min (60 atoms, 42 k-points, cell with vacuum) on 16 vCPUs (AMD EPYC), summing to 4.5 min.", "Together these used 3.8 vCPU-hours.", "These runs were for 4 cuts of its faces together."]}}